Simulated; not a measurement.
{"film": "hydrogenated amorphous silicon nitride (SiN:H) with 20% H", "guest": "Sn", "charge": "0", "method": "Plane-wave PAW DFT in our DFT code, at Γ, in fixed periodic cells with one added atom of the guest. Many starts were proposed by a learned potential, and r²SCAN found every structure here, with a cutoff of 330 eV, coarse grids and a held total spin. Energies are single points at those structures, with a free spin and the program's search for lower electronic states, in r²SCAN, r²SCAN+rVV10 and PBEsol at 570 eV, and in HSE06 and DD-PBE0 at 510 eV. (The cutoffs are smooth, and the program's warnings quote their upper ends, 10% higher.) Another method may prefer another site, spin or path than r²SCAN's. DD-PBE0 is PBE0 with 1/ε∞ of exact exchange, here 0.28. A full shell with a wide gap was tested for a magnetic state only in r²SCAN. There is no spin–orbit coupling, and no thermal or zero-point term. A cell's highest filled and lowest empty Kohn–Sham levels are given where they lie at the guest, shifted for its images, which can put them outside the gap.", "cells": "The film is modelled by 5 periodic cells, with no surface, which were chosen from 12 for a low energy and a wide gap. Each was built from chosen groups, with no dangling bond, by Wooten, Winer and Weaire's bond switching on our own rough springs, at a chosen 2.5 g/cm³, so its chemistry is assumed, and a deposited film has more defects. The learned potential PET-MAD-S 1.6 then relaxed each, with or without a brief anneal, and kept whichever of 40 or more local disturbances lowered it, and r²SCAN+rVV10 relaxed it to zero stress. This record uses 4 of them. Once relaxed, the fourth has one twofold N.", "check_against_measurements": "This film and charge haven't been checked. In the method's main check, which it missed, singly charged ions' barriers in SiO₂ and As₂Se₃ were about a quarter too low. Six looser comparisons were from 56% too low to 31% too high, and four disputed or doubtful measurements were missed by factors of 2 to 9.", "known_errors": "Cells' barriers scatter by a median 21% of their mean. A missed chain leaves a barrier too high, and a missed site too low. Searched twice as hard from another seed, 11 barriers under 2.8 eV moved by a mean of 7% (37% at worst). Higher ones are usually too high: 11 moved by a mean of 12% (39% at worst), mostly downwards. The RPA, at r²SCAN's structures, differed from 113 full shells' barriers by a mean of 4%, and VASP's r²SCAN from 14 barriers by 1%. In cells four times as large, 9 barriers at charge +1 moved by a mean of 1.4%, and 3 other saddles weren't found again. Real films have rarer and deeper traps, and other defects, than a few small cells do.", "film_alone": {"atoms_in_a_cell": {"Si": 44, "N": 62, "H": 26}, "density_g_per_cm3": 2.55, "r²SCAN_permittivity_at_Γ_as_a_median_of_three_cells": {"static": 6.71, "optical": 3.53}, "gap_at_Γ_eV": {"r²SCAN": 4.3, "r²SCAN+rVV10": 4.19, "PBEsol": 3.71, "HSE06": 5.17, "DD-PBE0": 6.19}, "flaws_summed_over_these_cells": {"N with 4 bonds": 1, "N with 2 bonds": 1}}, "definitions": "A cell's barrier is the highest top on the lowest chain of hops found that takes the guest from its lowest site to a site at least 10 Å away, and counts from the lowest site. The search, in r²SCAN, pulled the guest from the low sites in many directions, ran elastic bands between some of them, converged the saddles that mattered, and relaxed to both sides of each. The other methods were run only at the first site and r²SCAN's one or two highest tops, so they can miss their own highest. It's that atom's own barrier, with no field and no other defect. The charge is the whole cell's, and the barrier has no correction for its images. The film's strain energy is that of its atoms as they stand, with the guest taken away, over the untouched film. Its lasting change compares the last site with the first, each emptied and relaxed. Two of the film's atoms count as bonded up to 0.33 Å over their covalent radii's sum, unless both are Si, Ge, B or P and they share two or more N, O or C neighbours. A bond is listed as broken or made only if their distance also changes by over 0.5 Å, and a metal's contacts with metals, Si or Ge aren't listed.", "this_charge's_mean_energy_over_the_stablest_at_mid-gap_eV": {"r²SCAN": 0.0, "HSE06": 0.0}, "mean_barrier_eV": {"r²SCAN": 3.09, "r²SCAN+rVV10": 3.08, "PBEsol": 2.61, "HSE06": 3.06, "DD-PBE0": 3.1}, "methods_spread_percent_of_r²SCAN's": 16, "methods_agree_on_the_cells'_order": true, "rates": {"about": "log₁₀ of the rate a second of such a move, from each method's mean barrier, with an assumed prefactor of 10¹³ a second, no field, and the film and the charge unchanged. An error of 0.2 eV is 1.5 powers of ten at 400 °C.", "100 °C": {"r²SCAN": -28.7, "r²SCAN+rVV10": -28.6, "PBEsol": -22.3, "HSE06": -28.3, "DD-PBE0": -28.9, "r²SCAN's_slowest_and_fastest_cells": [-34.8, -21.8]}, "400 °C": {"r²SCAN": -10.1, "r²SCAN+rVV10": -10.1, "PBEsol": -6.5, "HSE06": -9.9, "DD-PBE0": -10.2, "r²SCAN's_slowest_and_fastest_cells": [-13.5, -6.3]}}, "by_cell": {"cell 1": {"search": "6 paths that a learned potential proposed, 244 pulls (37 of them drawing together atoms of the film that had lost a bond) and 7 bands met 132 sites and 37 converged saddles, in 9,733 force calls, of which the last 3,763 gained little or nothing.", "barrier_eV": {"r²SCAN": 2.57, "r²SCAN+rVV10": 2.56, "PBEsol": 2.21, "HSE06": 2.56, "DD-PBE0": 2.58}, "r²SCAN": {"lowest_site": {"film's_bonds_changed": {"broken": {"N–H": 1}}, "neighbours_Å": "H 1.80, N 2.10, H 2.25", "guest's_Bader_charge_e": 1.08, "cell's_moment_μB": 0, "lowest_empty_level": {"over_the_film's_valence_edge_eV": 3.09, "share_on_the_guest": 0.32}, "film's_strain_energy_eV": 4.87, "atoms_within_3.6_Å_of_the_guest_xyz": "H -0.27 0.12 1.77; N 0.62 -2.01 0.10; H -2.02 -0.96 0.26; H 2.00 0.96 1.07; H -0.20 2.97 -0.27; H 0.90 0.98 -2.73; H -2.81 1.11 0.70; Si 0.70 -2.80 -1.40; H 0.41 -0.84 3.14; Si 3.15 0.01 1.07; Si 1.90 -2.60 1.05; H -1.14 1.81 2.68; N -0.70 -2.35 -2.41; N -1.80 1.78 -2.34; N -1.14 3.30 -0.10; N 3.46 -0.38 -0.59; N 2.65 -1.39 1.99"}, "highest_top": {"distance_from_the_lowest_site_Å": 5.9, "film's_bonds_changed_since_then": "none", "neighbours_Å": "H 1.78, N 2.41, N 2.50, N 2.69", "guest's_Bader_charge_e": 1.08, "cell's_moment_μB": 0, "highest_filled_level": {"over_the_film's_valence_edge_eV": 0.48, "share_on_the_guest": 0.24}, "lowest_empty_level": {"over_the_film's_valence_edge_eV": 3.42, "share_on_the_guest": 0.36}, "film's_strain_energy_eV": 6.07, "atoms_within_3.6_Å_of_the_guest_xyz": "H 1.58 -0.81 0.02; N -0.68 -0.93 2.12; N -0.58 1.76 1.68; H 0.45 1.58 -1.95; N -0.96 -1.62 -1.93; H 2.73 0.30 -0.31; N 0.74 0.87 -2.62; H -1.18 2.42 1.21; H 0.35 -2.90 -0.42; Si -0.63 -0.17 -2.95; Si -1.09 -2.48 1.36; Si -1.22 0.64 2.75; N 0.29 -3.05 0.58; N 2.01 0.86 2.32; Si 1.05 2.24 2.07; H -0.40 -2.39 -2.29; N 1.46 3.05 0.64; N -2.51 -2.30 0.44; N 3.33 1.08 -0.01; Si -2.52 -2.20 -1.29"}, "hops": [{"top_eV": 1.96, "neighbours_at_the_top_Å": "H 1.74, N 2.45", "next_site_eV": 1.64, "neighbours_there_Å": "H 1.75, N 2.33, N 2.46", "guest_moves_Å": 2.9, "film's_largest_move_Å": 1.8}, {"top_eV": 2.28, "neighbours_at_the_top_Å": "H 1.75, N 2.49", "next_site_eV": 1.95, "neighbours_there_Å": "H 1.77, H 2.16, N 2.32, N 2.64", "guest_moves_Å": 1.6, "film's_largest_move_Å": 3.6}, {"top_eV": 2.15, "neighbours_at_the_top_Å": "H 1.77, H 2.30, N 2.49, N 2.57", "next_site_eV": 1.55, "neighbours_there_Å": "H 1.77, N 2.28, N 2.52", "guest_moves_Å": 1.6, "film's_largest_move_Å": 2.4}, {"top_eV": 2.57, "neighbours_at_the_top_Å": "H 1.78, N 2.41, N 2.50, N 2.69", "next_site_eV": 1.59, "neighbours_there_Å": "H 1.75, H 2.15, N 2.40, N 2.47", "guest_moves_Å": 4.8, "film's_largest_move_Å": 5.8, "lesser_sites_passed": 2}, {"top_eV": 2.06, "neighbours_at_the_top_Å": "H 1.74, N 2.41", "next_site_eV": 1.42, "neighbours_there_Å": "H 1.74, N 2.17, N 2.52, N 2.69", "guest_moves_Å": 2.2, "film's_largest_move_Å": 0.9}, {"top_eV": 1.8, "neighbours_at_the_top_Å": "H 1.78, N 2.06, H 2.07", "next_site_eV": 0.0, "neighbours_there_Å": "H 1.80, N 2.10, H 2.25", "guest_moves_Å": 3.3, "film's_largest_move_Å": 4.5}], "film's_bonds_changed_at_the_end": "none", "lasting_change_in_the_film_eV": 0.0}}, "cell 2": {"search": "3 paths that a learned potential proposed, 224 pulls (59 of them drawing together atoms of the film that had lost a bond) and 9 bands met 144 sites and 20 converged saddles, in 11,158 force calls, of which the last 7,568 gained little or nothing.", "barrier_eV": {"r²SCAN": 3.54, "r²SCAN+rVV10": 3.52, "PBEsol": 3.0, "HSE06": 3.63, "DD-PBE0": 3.71}, "r²SCAN": {"lowest_site": {"film's_bonds_changed": {"broken": {"N–H": 1}}, "neighbours_Å": "H 1.79, N 2.20, N 2.54, N 2.55", "guest's_Bader_charge_e": 1.11, "cell's_moment_μB": 0, "highest_filled_level": {"over_the_film's_valence_edge_eV": 0.82, "share_on_the_guest": 0.35}, "film's_strain_energy_eV": 5.32, "atoms_within_3.6_Å_of_the_guest_xyz": "H -0.19 -1.29 -1.23; N -2.04 0.78 -0.25; H 1.19 1.31 1.70; N 0.14 1.71 -1.88; N -1.54 -1.47 1.40; H -2.08 -0.68 1.74; H 1.07 1.52 -2.24; H 0.73 -2.97 0.54; N -0.61 3.06 0.39; N 0.81 1.88 2.45; Si -2.81 0.06 -1.54; Si -2.20 2.34 0.33; H -1.21 -0.93 -2.92; H 2.72 -1.96 -0.26; Si -2.40 -2.38 0.16; N 2.87 -1.69 0.71; N 0.82 -1.70 2.83; H 1.83 -1.04 -2.69; H -0.36 0.72 3.33; H -1.32 -3.13 -0.49; Si 1.69 -2.56 1.59; N -1.82 -0.12 -2.95; H 2.83 1.37 -1.57; Si 0.21 3.31 -1.16"}, "highest_top": {"distance_from_the_lowest_site_Å": 6.0, "film's_bonds_changed_since_then": {"made": {"N–H": 1}}, "neighbours_Å": "Si 2.41, N 2.43", "guest's_Bader_charge_e": 0.74, "cell's_moment_μB": 0, "lowest_empty_level": {"over_the_film's_valence_edge_eV": 3.57, "share_on_the_guest": 0.51}, "film's_strain_energy_eV": 2.83, "atoms_within_3.6_Å_of_the_guest_xyz": "Si 1.70 1.40 -0.99; N 2.24 -0.37 -0.87; H 2.05 1.45 0.55; N -2.56 -0.86 0.53; N -0.68 -1.51 2.28; H 2.08 -0.83 -1.77; H 1.97 -1.52 1.59; Si -1.72 -2.25 1.12; N -2.34 0.66 -1.85; Si 2.66 -1.64 0.32; N -1.05 -3.00 -0.30; N 0.88 1.41 -2.73; H 0.16 -2.03 2.50; Si -3.06 -0.73 -1.17; N -2.82 1.90 0.77; Si -3.12 0.40 1.59; Si -2.72 2.09 -0.94"}, "hops": [{"top_eV": 2.01, "neighbours_at_the_top_Å": "H 2.04, H 2.05, N 2.15, N 2.57", "next_site_eV": 0.7, "neighbours_there_Å": "N 2.13, N 2.15", "guest_moves_Å": 0.5, "film's_largest_move_Å": 4.1}, {"top_eV": 2.12, "neighbours_at_the_top_Å": "N 2.00, N 2.12", "next_site_eV": 0.11, "neighbours_there_Å": "N 2.20, N 2.22, N 2.46", "guest_moves_Å": 3.3, "film's_largest_move_Å": 2.5, "lesser_sites_passed": 3}, {"top_eV": 3.53, "neighbours_at_the_top_Å": "N 2.54, N 2.60, N 2.65, Si 3.06", "next_site_eV": 1.4, "neighbours_there_Å": "N 2.19, Si 2.56, N 2.68", "guest_moves_Å": 1.3, "film's_largest_move_Å": 2.8, "lesser_sites_passed": 1}, {"top_eV": 3.54, "neighbours_at_the_top_Å": "Si 2.41, N 2.43", "next_site_eV": 1.04, "neighbours_there_Å": "H 1.78, Si 2.62", "guest_moves_Å": 3.4, "film's_largest_move_Å": 2.1, "lesser_sites_passed": 1}, {"top_eV": 2.38, "neighbours_at_the_top_Å": "H 1.85, H 1.92, N 2.29, N 2.53", "next_site_eV": 1.2, "neighbours_there_Å": "H 1.84, H 2.15, N 2.25", "guest_moves_Å": 1.1, "film's_largest_move_Å": 2.4, "lesser_sites_passed": 1}, {"top_eV": 3.36, "neighbours_at_the_top_Å": "H 1.68, H 1.68, N 2.05, N 2.24", "next_site_eV": 0.98, "neighbours_there_Å": "H 1.72, N 2.16, H 2.26, N 2.50, Si 2.81", "guest_moves_Å": 3.7, "film's_largest_move_Å": 1.9, "lesser_sites_passed": 4}], "film's_bonds_changed_at_the_end": {"broken": {"N–H": 1}, "made": {"N–H": 1}}, "lasting_change_in_the_film_eV": -0.32}}, "cell 3": {"search": "2 paths that a learned potential proposed, 295 pulls (43 of them drawing together atoms of the film that had lost a bond) and 12 bands met 148 sites and 23 converged saddles, in 12,608 force calls, of which the last 7,231 gained little or nothing.", "barrier_eV": {"r²SCAN": 3.15, "r²SCAN+rVV10": 3.12, "PBEsol": 2.47, "HSE06": 2.98, "DD-PBE0": 3.02}, "r²SCAN": {"lowest_site": {"film's_bonds_changed": {"broken": {"N–H": 1}}, "neighbours_Å": "H 1.78, N 2.10, N 2.65", "guest's_Bader_charge_e": 1.09, "cell's_moment_μB": 0, "highest_filled_level": {"over_the_film's_valence_edge_eV": 0.46, "share_on_the_guest": 0.34}, "film's_strain_energy_eV": 4.72, "atoms_within_3.6_Å_of_the_guest_xyz": "H 0.52 0.33 -1.67; N -1.91 -0.58 -0.64; H 1.80 1.39 -1.17; H 2.06 -1.63 0.23; N -0.58 2.59 0.05; H 0.34 -1.95 -1.90; H -0.45 2.55 1.06; H -0.56 0.25 2.87; H -0.64 0.64 -2.86; N 2.12 2.25 -0.71; N -0.83 -2.40 2.11; Si -1.44 -0.91 2.84; Si -3.11 -1.21 0.41; Si -2.45 -0.65 -2.23; N -2.93 -0.47 1.97; Si 0.82 3.43 -0.69"}, "highest_top": {"distance_from_the_lowest_site_Å": 6.9, "film's_bonds_changed_since_then": {"made": {"N–H": 1}}, "neighbours_Å": "N 2.28, N 2.29, Si 2.61, N 2.65, Si 2.99", "guest's_Bader_charge_e": 0.49, "cell's_moment_μB": 0, "film's_strain_energy_eV": 2.84, "atoms_within_3.6_Å_of_the_guest_xyz": "N -1.46 1.74 0.22; N -2.18 -0.64 -0.28; H -1.56 1.47 1.20; Si 1.28 -0.91 -2.08; N -0.08 -2.11 -1.60; H -1.16 -0.64 2.41; N 2.41 0.37 1.49; Si -2.31 -0.82 1.50; H 2.43 -0.64 1.44; N 2.43 0.49 -1.58; Si -2.66 0.97 -0.85; Si 2.72 1.24 -0.04; Si -1.79 -1.72 -1.67; N 0.74 2.23 2.35; Si -0.92 0.68 -3.15; H 0.14 -3.07 -1.37; N -2.11 1.72 -2.31"}, "hops": [{"top_eV": 0.73, "neighbours_at_the_top_Å": "H 1.80, H 2.00, N 2.11", "next_site_eV": 0.37, "neighbours_there_Å": "H 1.82, N 2.17, H 2.28, N 2.43", "guest_moves_Å": 1.8, "film's_largest_move_Å": 2.2}, {"top_eV": 2.18, "neighbours_at_the_top_Å": "H 1.73, H 2.25, N 2.57", "next_site_eV": 1.89, "neighbours_there_Å": "H 1.72, N 2.33, N 2.50, Si 2.58, N 2.70", "guest_moves_Å": 2.6, "film's_largest_move_Å": 2.7}, {"top_eV": 2.07, "neighbours_at_the_top_Å": "H 1.88, N 2.40, Si 2.60, N 2.66, N 2.66", "next_site_eV": 0.39, "neighbours_there_Å": "N 2.38, Si 2.51, N 2.65", "guest_moves_Å": 0.2, "film's_largest_move_Å": 1.5}, {"top_eV": 3.15, "neighbours_at_the_top_Å": "N 2.28, N 2.29, Si 2.61, N 2.65, Si 2.99", "next_site_eV": 0.82, "neighbours_there_Å": "N 2.07, Si 2.48, N 2.51", "guest_moves_Å": 5.3, "film's_largest_move_Å": 2.0, "lesser_sites_passed": 2}, {"top_eV": 2.05, "neighbours_at_the_top_Å": "N 2.04, N 2.14", "next_site_eV": 0.06, "neighbours_there_Å": "N 2.12, N 2.27, N 2.50", "guest_moves_Å": 2.7, "film's_largest_move_Å": 2.7, "lesser_sites_passed": 1}, {"top_eV": 1.88, "neighbours_at_the_top_Å": "N 2.32, N 2.37, N 2.58", "next_site_eV": 1.87, "neighbours_there_Å": "N 2.33, N 2.47, N 2.58", "guest_moves_Å": 0.5, "film's_largest_move_Å": 1.2}], "film's_bonds_changed_at_the_end": {"broken": {"Si–N": 1}, "made": {"N–H": 1}}, "lasting_change_in_the_film_eV": 0.0}}, "cell 4": {"search": "10 paths that a learned potential proposed, 272 pulls (50 of them drawing together atoms of the film that had lost a bond) and 13 bands met 148 sites and 45 converged saddles, in 13,096 force calls, of which the last 7,353 gained little or nothing.", "barrier_eV": {"r²SCAN": 3.11, "r²SCAN+rVV10": 3.13, "PBEsol": 2.76, "HSE06": 3.06, "DD-PBE0": 3.1}, "r²SCAN": {"lowest_site": {"film's_bonds_changed": {"broken": {"N–H": 1}}, "neighbours_Å": "H 1.81, N 2.23, N 2.27", "guest's_Bader_charge_e": 1.1, "cell's_moment_μB": 0, "highest_filled_level": {"over_the_film's_valence_edge_eV": 0.8, "share_on_the_guest": 0.41}, "film's_strain_energy_eV": 4.88, "atoms_within_3.6_Å_of_the_guest_xyz": "H -1.01 -0.89 -1.21; N 1.75 -0.73 -1.18; N 0.37 -1.87 1.24; H 0.11 2.14 -2.18; Si 0.34 -1.24 2.81; N -2.89 1.24 -0.49; Si 3.11 -0.83 -0.12; H -1.51 0.68 -2.77; Si 1.31 -2.95 0.26; H -1.56 -2.46 -1.42; N 3.08 0.42 1.03; H -3.26 0.35 -0.18; N 0.43 2.89 -1.58; N -1.25 -0.52 3.16; Si 1.61 -1.89 -2.40; N 1.53 0.05 3.20"}, "highest_top": {"distance_from_the_lowest_site_Å": 8.9, "film's_bonds_changed_since_then": {"broken": {"N–H": 1}, "made": {"Si–N": 1, "N–H": 1}}, "neighbours_Å": "H 1.72, N 2.24, N 2.49, N 2.54, Si 2.82", "guest's_Bader_charge_e": 1.28, "cell's_moment_μB": 0, "highest_filled_level": {"over_the_film's_valence_edge_eV": 0.56, "share_on_the_guest": 0.21}, "lowest_empty_level": {"over_the_film's_valence_edge_eV": 3.46, "share_on_the_guest": 0.18}, "film's_strain_energy_eV": 7.32, "atoms_within_3.6_Å_of_the_guest_xyz": "H 0.82 -0.42 1.45; N -1.32 -1.80 0.26; H 2.36 -0.26 -0.30; N 0.12 -1.08 -2.24; N -2.41 0.80 0.12; H 1.30 -1.85 1.44; H 0.66 -1.90 -1.95; H 2.04 1.79 0.70; Si 1.16 2.56 -0.26; Si -2.70 -0.91 -0.18; H 1.15 -0.09 2.74; N -0.59 2.71 -1.42; N -0.91 1.88 2.40; N 2.04 -2.41 1.03; Si -2.23 2.37 -0.68; Si 3.10 -1.50 0.06; Si -1.46 -1.75 -2.62; Si -2.55 1.54 1.88; N -2.80 -1.02 -1.90; N 1.26 1.27 -3.09"}, "hops": [{"top_eV": 1.09, "neighbours_at_the_top_Å": "H 1.83, N 2.14, N 2.66", "next_site_eV": 0.3, "neighbours_there_Å": "H 1.79, N 2.20, N 2.32", "guest_moves_Å": 3.1, "film's_largest_move_Å": 4.6, "lesser_sites_passed": 1}, {"top_eV": 2.51, "neighbours_at_the_top_Å": "H 1.87, N 2.38", "next_site_eV": 1.43, "neighbours_there_Å": "N 2.40", "guest_moves_Å": 1.1, "film's_largest_move_Å": 2.2}, {"top_eV": 2.43, "neighbours_at_the_top_Å": "H 2.30, N 2.37", "next_site_eV": 1.41, "neighbours_there_Å": "H 1.80, H 2.20, Si 2.62", "guest_moves_Å": 3.4, "film's_largest_move_Å": 2.9, "lesser_sites_passed": 6}, {"top_eV": 2.22, "neighbours_at_the_top_Å": "H 2.15, H 2.26, Si 2.48, N 2.57", "next_site_eV": 1.23, "neighbours_there_Å": "N 2.61, Si 2.64", "guest_moves_Å": 2.5, "film's_largest_move_Å": 1.3, "lesser_sites_passed": 1}, {"top_eV": 3.11, "neighbours_at_the_top_Å": "H 1.72, N 2.24, N 2.49, N 2.54, Si 2.82", "next_site_eV": 1.54, "neighbours_there_Å": "N 2.21, N 2.24, N 2.50", "guest_moves_Å": 1.6, "film's_largest_move_Å": 6.5, "lesser_sites_passed": 3}, {"top_eV": 2.52, "neighbours_at_the_top_Å": "N 2.15, N 2.43, N 2.46", "next_site_eV": 1.67, "neighbours_there_Å": "N 2.15, N 2.33, N 2.36", "guest_moves_Å": 1.8, "film's_largest_move_Å": 0.5}], "film's_bonds_changed_at_the_end": {"broken": {"N–H": 2}, "made": {"Si–N": 1, "N–H": 1, "H–H": 1}}, "lasting_change_in_the_film_eV": 5.28}}}, "doubts": ["Some of these results are doubtful; see the notes after them."], "notes_on_the_results": {"doubts": ["In cell 1 the guest leaves the film damaged, so a lower way probably exists, which may be a collective one.", "At the lowest site in cell 4, the guest binds to or undoes a flaw of the cell's own (N with 2 bonds), which may hold some of the charge, and may be rarer in a real film.", "In cell 4 the guest leaves the film damaged, so a lower way probably exists, which may be a collective one.", "In the single step over the highest top in cell 4, one of the film's atoms moves 0.9 Å, and the guest only 0.5 Å. That may be what frees the guest, or a lower chain may avoid it."]}, "run_times": ["further relaxations at one charge, in r²SCAN at the searches' cutoff, in our DFT code, 4 runs (133 atoms): 1,070 to 1,199 s each on 8 vCPUs (AMD EPYC).", "a stretch of the search for hops, in r²SCAN at the searches' cutoff, in our DFT code, 16 runs (133 atoms): 4 to 7,602 s each on 8 vCPUs (AMD EPYC, Intel Xeon).", "searches for saddles and their ends with a learned potential, and not DFT, 8 runs (133 atoms): 160 to 391 s each on one shared H100.", "saddles from proposed paths, in r²SCAN at the searches' cutoff, in our DFT code, 4 runs (133 atoms): 1,214 to 5,193 s each on 8 vCPUs (AMD EPYC).", "single points in r²SCAN, with the search for lower states, in our DFT code, 16 runs (132 to 133 atoms): 63 to 591 s each on 8 vCPUs (AMD EPYC, Intel Xeon).", "single points in r²SCAN, then r²SCAN+rVV10, then PBEsol, with the search for lower states, in our DFT code, 9 runs (133 atoms): 73 to 333 s each on 8 vCPUs (AMD EPYC, Intel Xeon).", "single points in HSE06, then DD-PBE0, with the search for lower states, in our DFT code, 7 runs (133 atoms): 23 to 35 s each on one H200.", "relaxations of the film with the guest taken out, in r²SCAN at the searches' cutoff, in our DFT code, 4 runs (132 atoms): 218 to 288 s each on 4 vCPUs (AMD EPYC, Intel Xeon).", "bands that could complete a lower chain, in r²SCAN at the searches' cutoff, in our DFT code, 2 runs (133 atoms): 49 to 51 s each on one H100.", "single points in HSE06, then DD-PBE0, with the search for lower states, in our DFT code (133 atoms): 839 s on 16 vCPUs (AMD EPYC 9755).", "single points in HSE06, then DD-PBE0, with the search for lower states, in our DFT code (133 atoms): 29 s on one H100."]}